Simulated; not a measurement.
{"formula": "BiAsTe3", "space_group": "P2_1/m", "property": "Seebeck coefficient against doping and temperature", "of": {"carriers": "electrons"}, "method": {"name": "Boltzmann equation at a constant relaxation time, on HSE06's bands with spin–orbit coupling, as our own script fitted them to its levels and r²SCAN's", "program": "The DFT code and BoltzTraP2 26.3.1", "known_error": "In our tests on 16 doped crystals with gaps under 1 eV in r²SCAN, it missed 66 measured coefficients by 20 μV/K in the median, and nine in ten by under 70. Our checks add no k-points between the lines that a note describes, so a value can occasionally be off by several times what they show, above all where many bands cross near an edge, as in a supercell."}, "notes": ["The undoped values hang on the gap, and the coefficient above all on the assumption that electrons and holes have the same relaxation time. At 300 K they hold only for a perfect crystal, since a real one's defects can outnumber so few carriers.", "Each mass is that of one parabolic band with as many electrons and the same conductivity or Seebeck coefficient. Those are of the electrons alone, and count the undoped crystal's own among them.", "The values without an axis are for grains of all orientations side by side. In so low a symmetry the axes are the conductivity's principal ones, which are found anew at each doping and temperature.", "While one sign of carrier conducts, the coefficient depends on how the relaxation time changes with energy, and not on its length. The second set of values has scattering in proportion to the density of states, which in doped crystals missed measurements by more, nearly always falling short, and sometimes had the wrong sign.", "The highest power factor is sought among the dopings of 10¹⁷ to 10²¹ per cm³ that give the coefficient the carriers' own sign, and leave the Fermi level within 0.5 eV of the gap.", "Doping only moves the Fermi level in the static crystal's bands, which is crude at 10²¹ per cm³. Phonon drag and polarons are left out, and whether the crystal can be so doped or so heated isn't calculated.", "The remaining notes are on the crystal's structure and ground state.", "The ground state's two gaps alone don't show whether spin–orbit coupling has inverted the bands.", "Without spin–orbit coupling, the gap in r²SCAN+rVV10 of a compound of Pb, Bi or Po can be far wider than the real one, as it is in PbTe and Bi₂Te₃.", "With spin–orbit coupling a gap in r²SCAN+rVV10 is usually too narrow, unless the bands are inverted, so it needn't be nearer the real one than the gap without."], "caution": "Some of these results are doubtful; see the notes after them.", "structure": {"cell": {"a": 7.166, "b": 4.177, "c": 11.136, "beta": 99.86}, "sites": [["Bi", "2e", 0.1469, 0.25, 0.1446], ["As", "2e", 0.2701, 0.25, 0.4955], ["Te", "2e", 0.5454, 0.25, 0.3511], ["Te", "2e", 0.7371, 0.25, 0.0292], ["Te", "2e", 0.9538, 0.25, 0.6544]], "relaxed_in": "r²SCAN+rVV10", "starting_structure": "a calculated one from the Alexandria database"}, "values": {"net_doping_per_cm3": [1e+18, 1e+19, 1e+20, 1e+21], "seebeck_coefficient_microvolt_per_K": {"300 K": [-513, -316, -130, -25], "600 K": [-160, -336, -189, -43], "900 K": [-86, -140, -210, -60]}, "seebeck_coefficient_with_scattering_by_density_of_states_microvolt_per_K": {"300 K": [-470, -274, -100, 6], "600 K": [-303, -328, -159, -2], "900 K": [-219, -234, -185, -18]}, "seebeck_coefficient_by_axis_microvolt_per_K": {"best conducting": {"300 K": [-516, -320, -136, -30], "600 K": [-213, -356, -192, -51], "900 K": [-74, -132, -215, -67]}, "second": {"300 K": [-530, -332, -136, -19], "600 K": [-137, -339, -196, -34], "900 K": [-146, -199, -217, -50]}, "third": {"300 K": [-482, -285, -103, -25], "600 K": [-103, -285, -165, -46], "900 K": [0, -40, -178, -67]}}, "conductivity_over_relaxation_time_1e18_per_ohm_m_s": {"300 K": [0.063, 0.63, 6.3, 35], "600 K": [0.28, 0.64, 5.5, 34], "900 K": [1.6, 1.7, 5.1, 32]}, "conductivity_over_relaxation_time_by_axis_1e18_per_ohm_m_s": {"best conducting": {"300 K": [0.079, 0.8, 8.1, 47], "600 K": [0.33, 0.83, 7.4, 45], "900 K": [1.9, 2.1, 6.7, 42]}, "second": {"300 K": [0.064, 0.65, 7.1, 46], "600 K": [0.33, 0.73, 6.4, 44], "900 K": [1.8, 2.1, 6.1, 40]}, "third": {"300 K": [0.046, 0.45, 3.6, 13], "600 K": [0.18, 0.37, 2.9, 14], "900 K": [1.0, 1.1, 2.5, 13]}}, "undoped_seebeck_coefficient_microvolt_per_K": {"300 K": -97, "600 K": -92, "900 K": -79}, "undoped_seebeck_coefficient_with_scattering_by_density_of_states_microvolt_per_K": {"300 K": -327, "600 K": -271, "900 K": -217}, "undoped_seebeck_coefficient_by_axis_microvolt_per_K": {"best conducting": {"300 K": 10, "600 K": -65, "900 K": -67}, "second": {"300 K": -19, "600 K": -128, "900 K": -138}, "third": {"300 K": -435, "600 K": -75, "900 K": 4}}, "undoped_conductivity_over_relaxation_time_1e18_per_ohm_m_s": {"300 K": 0.0019, "600 K": 0.26, "900 K": 1.6}, "undoped_conductivity_over_relaxation_time_by_axis_1e18_per_ohm_m_s": {"best conducting": {"300 K": 0.0024, "600 K": 0.31, "900 K": 1.9}, "second": {"300 K": 0.0022, "600 K": 0.31, "900 K": 1.8}, "third": {"300 K": 0.0013, "600 K": 0.17, "900 K": 1.0}}, "undoped_carriers_of_each_sign_per_cm3": {"300 K": 1.8e+16, "600 K": 2.9e+18, "900 K": 2.1e+19}, "fermi_level_above_the_conduction_band_bottom_eV": {"300 K": [-0.09, -0.03, 0.06, 0.31], "600 K": [-0.17, -0.11, 0.03, 0.3], "900 K": [-0.16, -0.14, -0.02, 0.29]}, "conductivity_mass_in_electron_masses": {"300 K": [0.45, 0.45, 0.45, 0.8], "600 K": [0.49, 0.49, 0.51, 0.83], "900 K": [0.56, 0.56, 0.58, 0.89]}, "seebeck_mass_in_electron_masses": {"300 K": [1.2, 1.2, 1.1, 0.83], "600 K": [1.0, 0.99, 0.94, 0.72], "900 K": [0.9, 0.9, 0.87, 0.68]}, "highest_power_factor_over_relaxation_time_1e10_W_per_m_K2_s": {"300 K": 11, "600 K": 20, "900 K": 26}, "doping_at_that_power_factor_per_cm3": {"300 K": 7e+19, "600 K": 1e+20, "900 K": 2e+20}, "seebeck_coefficient_at_that_power_factor_microvolt_per_K": {"300 K": -156, "600 K": -173, "900 K": -164}, "gap_of_these_bands_eV": 0.4}, "ground_state": {"method": "r²SCAN+rVV10", "program": "dft", "energy_above_hull_meV_per_atom": 56, "magnetic_order": "none"}, "notes_on_the_results": {"notes": ["The bands are r²SCAN's, corrected by a fit to HSE06's own levels at 36 k-points. Near the edges the fit misses a point that is left out of it by about 6 meV, on average.", "The bands have a gap of 0.40 eV. HSE06 was made self-consistent on a thin k-mesh, which can widen a narrow gap by about 0.05 eV.", "Within 0.3 eV of their bottom, the conduction bands have minima at a point near k = (0.3, 0, 0.33) (2 valleys) and at Γ (one valley, 0.29 eV higher). Here k is in the reciprocal axes of the conventional cell. Valleys with a barrier of under 15 meV between them count as one. Where two bands cross, the interpolation can make the crossing look like a valley.", "The sums count the calculated bands' states within 1.2 eV of the band edges, with BoltzTraP2's limit on the Fermi function's argument (fd._FD_XMAX) set to 60. For the second set, our script finds the mean squared velocity at each energy in bins of 0.005 meV, on up to eight randomly shifted k-meshes.", "BoltzTraP2 interpolated the bands from 1,512 k-points that symmetry leaves distinct, and misses further points near the edges by about 1 meV. The crystal's lattice planes lie up to 11.0 Å apart, so each k-point near a band edge was put on a line of 12 across the zone, at right angles to those planes. As a check, the sums were repeated with lines of half as many, and with a Fourier series that is smoother from one line to the next, each time with other random shifts. That changes the given tables of Seebeck coefficients and conductivities by 1% or less, with a coefficient's size taken as at least 86 μV/K and at most 500.", "The undoped crystal's own electrons and holes change the coefficient by 10 μV/K or more up to 10¹⁹ per cm³ at 600 K and up to 10²⁰ at 900 K, and the second set's often at heavier doping and lower temperature too. Those values hang on the gap, and on giving electrons and holes the same relaxation time."]}, "run_times": {"this_property": ["r²SCAN single point, 2 runs (10 atoms): 8 s (30 k-points) and 18 s (126 k-points) on 4 vCPUs (AMD EPYC).", "r²SCAN single point with band energies, 3 runs (10 atoms, 72 k-points): from 9 s (bands at 51 k-points) to 24 s (bands at 149 k-points) on 16 vCPUs (AMD EPYC), summing to 44 s.", "r²SCAN+SOC single point with band energies, 22 runs (10 atoms, 60 k-points): from 8 s (bands at 6 k-points) to 4.0 min (bands at 88 k-points) on 16 vCPUs, summing to 28 min.", "Gaussian-process model of a hybrid's correction to the bands, 3 runs: 2 to 3 s each on 4 vCPUs (AMD EPYC), summing to 8 s.", "HSE06+SOC single point with band energies, 2 runs (10 atoms, 12 k-points, light settings): 2.9 min (bands at 12 k-points) and 3.6 min (bands at 18 k-points) on 16 vCPUs.", "BoltzTraP2, band interpolation and Boltzmann transport, 3 runs (10 atoms, 9 bands): from 30 s to 69 s (both of those: 1,512 irreducible k-points) on 4 vCPUs (AMD EPYC), summing to 2.5 min.", "BoltzTraP2, band interpolation and search for valleys (10 atoms, 9 bands, 545 irreducible k-points): 21 s on 4 vCPUs (AMD EPYC).", "Together these used 9.6 vCPU-hours."]}}